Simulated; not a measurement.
{"formula": "K3InI4", "space_group": "Cmmm", "property": "band gap", "method": {"name": "HSE06, without phonons or spin–orbit coupling, but for the values that name the coupling", "program": "dft", "known_error": "In our tests on 31 oxides and halides of Zn, Cd, Ga, In, Ge, Sn or Sb, HSE06's gap was nearly always narrower than the measured one, by 0.55 eV on average."}, "notes": ["The change that spin–orbit coupling makes to the gap is from HSE06 made self-consistent with it.", "Coordinates of k are in the reciprocal axes of the conventional cell."], "structure": {"cell": {"a": 9.897, "b": 13.978, "c": 4.935}, "sites": [["K", "2a", 0, 0, 0], ["K", "4f", 0.25, 0.25, 0.5], ["In", "2b", 0.5, 0, 0], ["I", "4h", 0.2506, 0, 0.5], ["I", "4i", 0, 0.2505, 0]], "relaxed_in": "r²SCAN+rVV10", "starting_structure": "a calculated one from the Alexandria database"}, "values": {"band_gap_eV": 3.63, "gap_type": "direct", "valence_top_at": "zone-boundary point k = (0.5, 0.5, 0)", "conduction_bottom_at": "zone-boundary point k = (0.5, 0.5, 0)", "least_direct_gap_eV": 3.63, "band_gap_with_spin_orbit_eV": 3.54, "least_direct_gap_with_spin_orbit_eV": 3.54}, "ground_state": {"method": "r²SCAN+rVV10", "program": "dft", "energy_above_hull_meV_per_atom": 21, "band_gap_eV": 3.23, "band_gap_with_spin_orbit_eV": 3.15, "magnetic_order": "none"}, "notes_on_the_results": {"notes": ["The valence bands are as high at a point near k = (0.61, 0.08, 0.03), to within 0.01 eV."]}, "run_times": {"this_property": ["HSE06 single point with band energies, 2 runs (8 atoms, bands at 2 k-points): 8 s (12 k-points) and 9 s (16 k-points) on 16 vCPUs (AMD EPYC).", "HSE06+SOC single point with band energies (8 atoms, 12 k-points, bands at 2 k-points): 37 s on 16 vCPUs (AMD EPYC).", "Together these used 14 vCPU-minutes."]}}